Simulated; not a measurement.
{"property": "hyperfine couplings of a paramagnetic defect, as ESR and ENDOR would see them", "host": "diamond", "formula": "C", "defect": "Be on a site of C next to a vacancy of C", "symbol": "Be_C–v_C", "charge": -3, "spin_S": "1/2", "method": "Every coupling is calculated by DFT, and not measured, in the plane-wave PAW program VASP 6.6.1 (a patched build), with the tensors as in Szász, Hornos, Marsman and Gali (Phys. Rev. B 88, 075202). Each is under its method's name: the screened hybrid HSE06; DD-PBE0, an unscreened hybrid with a share of 1/ε∞ = 0.173 of exact exchange (with ε∞ from r²SCAN in our DFT code); the meta-GGA r²SCAN; or the GGA PBEsol. With less exact exchange a trapped carrier tends to spread further. The cell has 216 sites, on r²SCAN's lattice from our DFT code, with the Γ point alone, a cutoff of 400 eV and the PAW files Be_sv and C. The starting structure and the spin came from an earlier search over sites, shapes and spins, in r²SCAN and HSE06 in our DFT code. That state was first relaxed more tightly in HSE06 in that program. HSE06 relaxed it at that spin, aiming at forces under 0.05 eV/Å. Each method was then made self-consistent at that one structure and spin, from HSE06's orbitals. The contact term includes VASP's perturbative term for the core's polarisation at C, which VASP finds with a GGA's potential in every method. The calculation is scalar-relativistic, with no spin–orbit coupling, and so has no g shift and no orbital term. It has no vibrations either. Nuclear spins, moments and abundances are from EasySpin's table, after Stone (IAEA INDC(NDS)-0658 and 0650).", "lab_check": "For nuclei other than transition-metal guests' own, the method passed its check against 73 measured couplings of 45 centres: HSE06's median error in a coupling's size was 7%, with 65 within 30%. DD-PBE0's was 7%, r²SCAN's 10% and PBEsol's 19%. HSE06's median error in 16 measured quadrupole couplings' sizes was 8%, and 58 of 71 centres had the point group of their source's model. Signs weren't checked, and many of the measured values were read from abstracts or from others' tables. Another 8 measured centres have no finished calculation.", "known_error": "In tests in HSE06 on a few centres, the largest coupling of the atom with the most spin changed by up to 7% in a cell twice as large (5 centres, in SiC, AlN, Si₃N₄ and HfO₂), by up to 3% with a higher cutoff and finer grids (9 centres), and by under 1% when relaxed further (10). In the first two of those tests, weaker couplings changed by up to 11% and 6%. All of those were at the Γ point. For five more centres in smaller cells of InGaZnO₄, In₂O₃ and ZnO, three of them at a mean-value point, the higher cutoff and finer grids changed none by over 4%. In narrower gaps the spin reaches further, and the errors are larger: for Se⁺ in Si, in PBEsol, 512 sites on a mesh changed the nearest Si's coupling by about 20%, and a weaker one by over a factor of two. Each PAW file was tested on a few small radicals or free ions, against all-electron X2C in PySCF in the same functional, with the coupling's operator by our own code. Each isotope below has VASP's error in a for the worst test with s-like spin, and for the worst with pure p or d spin, whose a comes from polarisation alone, where there was such a test. Those errors are percentages of the all-electron HSE06 value, and a positive one lies on the side away from zero. With p or d spin, much of r²SCAN's and PBEsol's difference from HSE06 in a is this error in the core's treatment, so b and the atoms' spins compare the functionals more fairly. The field gradients weren't tested in that way. Quadrupole couplings of B, Zn, Ga, Ge and In may be somewhat off. Searching 61 defects again, with three times the random moves, found a lower state at 7 of their 183 stable charges (4%).", "definitions": "Couplings are for H = S·A·I, with the state's whole spin S, and include the sign of the isotope's magnetic moment. The isotropic part a is the contact term. The axial part b is half of the dipolar principal value of largest size, so an axial tensor has a + 2b along its axis and a − b across it. At g = 2, 28.0 MHz splits a line by 1 mT. Vzz is the electric field gradient's principal value of largest size, and η is |Vxx − Vyy|/|Vzz|. In the methods other than HSE06, b and Vzz are from the principal values whose axes lie nearest to HSE06's. An atom's spin is the net spin, in electrons, of all the space that is nearer to it than to any other atom, so a vacancy's is shared among its neighbours. The parts by angular momentum are those within its PAW sphere, which misses much of a diffuse orbital and can take in some of a neighbour's. Places are in Å from the defect's middle. They and the axes are in the Cartesian frame of the primitive cell below. A small v is a vacancy.", "notes": ["In PBEsol a level is partly filled, or a filled one lies above an empty one, so there the state isn't a gapped ground state at this spin.", "The quadrupole coupling of Be may be somewhat too large, through its PAW file.", "In r²SCAN the a of Be is a little rough. ", "The energy changes little in HSE06 as the spin is shared otherwise among its atoms, so a real centre may share it otherwise, or show an average."], "structure_in_HSE06": {"in_words": "One Be lies 0.47 Å from a 4-fold site of C, with 6 C at 1.77 to 2.23 Å. A 4-fold site of C is empty, 1.08 Å from the Be.", "atoms_as_element_x_y_z_spin": ["Be 0.30 0.32 -0.32 0.00", "C -1.18 -1.24 -0.66 0.11", "C -1.18 0.66 1.24 0.11", "C 0.67 -1.24 1.24 0.48", "C -0.38 1.47 -1.47 0.08", "C 1.48 -0.40 -1.48 0.02", "C 1.48 1.48 0.40 0.02"]}, "spin_on_all_atoms_by_element": {"HSE06": {"Be": -0.01, "C": 1.0}, "DD-PBE0": {"Be": 0.0, "C": 1.0}, "r²SCAN": {"Be": -0.01, "C": 1.01}, "PBEsol": {"Be": 0.01, "C": 0.99}}, "isotopes": {"⁹Be": {"I": "3/2", "γ/2π_MHz/T": -5.983, "Q_barn": 0.0529, "natural_abundance_percent": 100.0, "tests_on_radicals": {"with s-like spin": {"all_electron_a_in_HSE06_MHz": -180, "VASP's_error_percent": {"HSE06": 0, "r²SCAN": -8, "PBEsol": 1}}, "VASP's_error_in_b_in_HSE06_percent": -4}}, "¹³C": {"I": "1/2", "γ/2π_MHz/T": 10.708, "natural_abundance_percent": 1.07, "tests_on_radicals": {"with s-like spin": {"all_electron_a_in_HSE06_MHz": 288, "VASP's_error_percent": {"HSE06": 1, "r²SCAN": 9, "PBEsol": 5}}, "with pure p spin": {"all_electron_a_in_HSE06_MHz": 83.2, "VASP's_error_percent": {"HSE06": 5, "r²SCAN": 40, "PBEsol": 19}}, "VASP's_error_in_b_in_HSE06_percent": 3}}}, "about_the_shells": "No symmetry was imposed on the runs. The approximate point group has those of the crystal's operations that keep the nearby atoms within 0.07 Å (0.2 Å in a flexible network, if its bonds match), and the main spins and their couplings within 15%, in HSE06 or on a mesh if one was run. Spins and tensors are averaged over it, since the supercell and its k-point often have less symmetry than the defect. Where they split like nuclei by more than that, the group found is too low. A shell is the nuclei of one element that lie about as far from the defect's middle and whose principal values match within about 5% of the largest, by symmetry or by chance. Its values are their mean, and its place, neighbours and axis are those of one of them. Only the defect's own atoms, those with the most spin and the most strongly coupled are given, and none that lies nearly as close to the defect's image in the next cell. The values are for one frozen structure, whose spin can be gathered on fewer atoms than ESR finds. A real centre that hops or tunnels between like distortions shows their average, and one on another of the host's sites may differ.", "approximate_point_group": "Cs", "shells": [{"nucleus": "⁹Be", "count": 1, "role": "the defect's own", "place_Å": "0.30 0.32 -0.32", "from_the_nearest_atom_with_the_most_spin_Å": 2.23, "neighbours": "3 C at 1.77 to 1.80 Å", "spin_on_each_atom": {"HSE06": -0.005, "DD-PBE0": -0.002, "r²SCAN": -0.006, "PBEsol": 0.011}, "spin_in_its_sphere_in_HSE06": {"s": -0.005, "p": -0.015}, "isotropic_a_MHz": {"HSE06": 7.17, "DD-PBE0": 6.39, "r²SCAN": 9.12, "PBEsol": 3.72}, "axial_b_MHz": {"HSE06": -0.6, "DD-PBE0": -0.6, "r²SCAN": -0.54, "PBEsol": -0.49}, "principal_values_in_HSE06_MHz": [7.94, 7.61, 5.97], "axis_of_b_in_HSE06": "-0.03 -0.71 0.71", "quadrupole_coupling_eQVzz/h_MHz": {"HSE06": 0.4, "DD-PBE0": 0.4, "r²SCAN": 0.34, "PBEsol": 0.4}, "η_in_HSE06": 0.12}, {"nucleus": "¹³C", "count": 1, "role": "the one with the most spin in HSE06", "place_Å": "0.67 -1.24 1.24", "neighbours": "3 C at 1.50 to 1.51 Å", "spin_on_each_atom": {"HSE06": 0.484, "DD-PBE0": 0.461, "r²SCAN": 0.465, "PBEsol": 0.337}, "spin_in_its_sphere_in_HSE06": {"s": 0.046, "p": 0.292}, "isotropic_a_MHz": {"HSE06": 274, "DD-PBE0": 258, "r²SCAN": 284, "PBEsol": 178}, "core's_part_of_a_in_HSE06_MHz": -58.1, "axial_b_MHz": {"HSE06": 52.2, "DD-PBE0": 50.0, "r²SCAN": 51.8, "PBEsol": 36.0}, "principal_values_in_HSE06_MHz": [378, 222, 221], "axis_of_b_in_HSE06": "0.58 -0.58 0.58"}, {"nucleus": "¹³C", "count": 2, "place_Å": "-1.18 -1.24 -0.66", "from_the_nearest_atom_with_the_most_spin_Å": 2.66, "neighbours": "3 C at 1.49 to 1.52 Å", "spin_on_each_atom": {"HSE06": 0.106, "DD-PBE0": 0.106, "r²SCAN": 0.106, "PBEsol": 0.13}, "spin_in_its_sphere_in_HSE06": {"s": 0.011, "p": 0.062}, "isotropic_a_MHz": {"HSE06": 62.9, "DD-PBE0": 60.1, "r²SCAN": 62.1, "PBEsol": 69.0}, "core's_part_of_a_in_HSE06_MHz": -12.0, "axial_b_MHz": {"HSE06": 11.5, "DD-PBE0": 11.4, "r²SCAN": 11.8, "PBEsol": 13.5}, "principal_values_in_HSE06_MHz": [85.9, 51.7, 51.2], "axis_of_b_in_HSE06": "0.63 0.51 0.59"}, {"nucleus": "¹³C", "count": 1, "place_Å": "-0.38 1.47 -1.47", "from_the_nearest_atom_with_the_most_spin_Å": 3.98, "neighbours": "3 C at 1.51 to 1.53 Å and 1 Be at 1.77 Å", "spin_on_each_atom": {"HSE06": 0.077, "DD-PBE0": 0.083, "r²SCAN": 0.084, "PBEsol": 0.079}, "spin_in_its_sphere_in_HSE06": {"s": 0.009, "p": 0.05}, "isotropic_a_MHz": {"HSE06": 55.0, "DD-PBE0": 56.4, "r²SCAN": 58.7, "PBEsol": 48.3}, "core's_part_of_a_in_HSE06_MHz": -9.78, "axial_b_MHz": {"HSE06": 9.14, "DD-PBE0": 9.73, "r²SCAN": 10.0, "PBEsol": 9.16}, "principal_values_in_HSE06_MHz": [73.3, 46.1, 45.7], "axis_of_b_in_HSE06": "0.57 -0.58 0.58"}, {"nucleus": "¹³C", "count": 2, "place_Å": "2.38 -3.00 1.20", "from_the_nearest_atom_with_the_most_spin_Å": 2.45, "neighbours": "4 C at 1.54 to 1.55 Å", "spin_on_each_atom": {"HSE06": 0.026, "DD-PBE0": 0.026, "r²SCAN": 0.027, "PBEsol": 0.02}, "spin_in_its_sphere_in_HSE06": {"s": 0.004, "p": 0.017}, "isotropic_a_MHz": {"HSE06": 25.2, "DD-PBE0": 24.1, "r²SCAN": 26.8, "PBEsol": 18.1}, "core's_part_of_a_in_HSE06_MHz": -3.19, "axial_b_MHz": {"HSE06": 3.42, "DD-PBE0": 3.32, "r²SCAN": 3.52, "PBEsol": 2.55}, "principal_values_in_HSE06_MHz": [32.0, 21.9, 21.7], "axis_of_b_in_HSE06": "-0.59 0.60 -0.54"}, {"nucleus": "¹³C", "count": 1, "place_Å": "0.59 -2.98 2.98", "from_the_nearest_atom_with_the_most_spin_Å": 2.47, "neighbours": "4 C at 1.54 to 1.56 Å", "spin_on_each_atom": {"HSE06": 0.025, "DD-PBE0": 0.025, "r²SCAN": 0.026, "PBEsol": 0.019}, "spin_in_its_sphere_in_HSE06": {"s": 0.004, "p": 0.016}, "isotropic_a_MHz": {"HSE06": 25.4, "DD-PBE0": 24.6, "r²SCAN": 27.7, "PBEsol": 19.6}, "core's_part_of_a_in_HSE06_MHz": -3.0, "axial_b_MHz": {"HSE06": 3.19, "DD-PBE0": 3.11, "r²SCAN": 3.29, "PBEsol": 2.41}, "principal_values_in_HSE06_MHz": [31.7, 22.3, 22.0], "axis_of_b_in_HSE06": "0.55 -0.59 0.59"}, {"nucleus": "¹³C", "count": 1, "place_Å": "-0.28 -2.07 2.07", "from_the_nearest_atom_with_the_most_spin_Å": 1.51, "neighbours": "4 C at 1.51 to 1.56 Å", "spin_on_each_atom": {"HSE06": -0.006, "DD-PBE0": -0.004, "r²SCAN": -0.007, "PBEsol": 0.0}, "spin_in_its_sphere_in_HSE06": {"s": -0.003, "p": -0.012}, "isotropic_a_MHz": {"HSE06": -18.0, "DD-PBE0": -16.3, "r²SCAN": -18.1, "PBEsol": -10.6}, "core's_part_of_a_in_HSE06_MHz": 2.25, "axial_b_MHz": {"HSE06": 0.82, "DD-PBE0": 0.83, "r²SCAN": 0.77, "PBEsol": 0.73}, "principal_values_in_HSE06_MHz": [-18.9, -18.7, -16.4], "axis_of_b_in_HSE06": "0.40 0.65 -0.65"}, {"nucleus": "¹³C", "count": 2, "place_Å": "1.48 -0.40 -1.48", "from_the_nearest_atom_with_the_most_spin_Å": 2.95, "neighbours": "3 C at 1.50 to 1.53 Å and 1 Be at 1.80 Å", "spin_on_each_atom": {"HSE06": 0.019, "DD-PBE0": 0.02, "r²SCAN": 0.02, "PBEsol": 0.033}, "spin_in_its_sphere_in_HSE06": {"s": 0.002, "p": 0.013}, "isotropic_a_MHz": {"HSE06": 11.3, "DD-PBE0": 11.5, "r²SCAN": 11.7, "PBEsol": 18.6}, "core's_part_of_a_in_HSE06_MHz": -2.47, "axial_b_MHz": {"HSE06": 2.37, "DD-PBE0": 2.48, "r²SCAN": 2.55, "PBEsol": 3.86}, "principal_values_in_HSE06_MHz": [16.0, 9.24, 8.59], "axis_of_b_in_HSE06": "0.62 -0.51 -0.60"}], "agreement_between_methods": {"about": "Each is against HSE06. The overlap is 1 − Σ|s − s′|/Σ(|s| + |s′|) over all atoms, and is 1 where their spins are the same. The counts and the mean are over the shells above that have a principal value of 5 MHz or more in HSE06, and the mean is of the changes' sizes, in the principal value whose axis lies nearest to that of HSE06's largest.", "DD-PBE0": {"overlap_of_the_atoms'_spins": 0.98, "shells_with_the_same_sign_of_a": "8 of 8", "same_strongest_shell": true, "mean_change_in_the_largest_principal_value_percent": 5}, "r²SCAN": {"overlap_of_the_atoms'_spins": 0.97, "shells_with_the_same_sign_of_a": "8 of 8", "same_strongest_shell": true, "mean_change_in_the_largest_principal_value_percent": 7}, "PBEsol": {"overlap_of_the_atoms'_spins": 0.84, "shells_with_the_same_sign_of_a": "8 of 8", "same_strongest_shell": true, "mean_change_in_the_largest_principal_value_percent": 32}}, "host_crystal": {"space_group": "Fd-3m", "primitive_cell_Å": ["0.0000 1.7799 -1.7799", "-1.7799 -1.7799 0.0000", "0.0000 1.7799 1.7799"], "supercell_matrix": [[-3, 0, 3], [-3, 0, -3], [-3, -6, -3]], "nearest_image_Å": 10.7}, "run_times": ["a rough start in PBEsol or PBEsol+U, an HSE06 relaxation, and the couplings in HSE06 and then in the three other methods, in VASP (215 atoms): 3,396 s on 16 vCPUs (Intel Xeon)."]}